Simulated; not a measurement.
{"formula": "Ta4MoS10", "space_group": "Cm", "property": "Bader charges", "method": {"name": "r²SCAN+rVV10, with Bader's analysis of the density", "program": "our DFT code", "known_error": "In our tests on over 100 crystals, our DFT code's and VASP's mean charges of an element differed by 0.01 e in the median, and by about 0.3 e at most, in perchlorates, where our DFT code's match a calculation with all the electrons."}, "notes": ["Sites are numbered by element in the order of the structure's list, and are given only where an element's atoms differ by 0.05 e or more.", "A Bader charge is not an oxidation state: in a salt it's usually smaller, and in an alloy it also counts how the atoms share the space.", "Our own script averages the atoms' charges, and gives any maximum of the density on a bond between two like atoms of a non-metal or metalloid to those atoms.", "Electrons between the atoms, as in an electride, count as an atom's unless the density has a maximum there.", "The values leave out spin–orbit coupling.", "The remaining notes are on the crystal's structure and ground state.", "The magnetic orders were compared without spin–orbit coupling, which is strong on Ta, and can change which is lowest.", "r²SCAN+rVV10 can give a metal moments that are too large, or that the real one lacks, and can choose the wrong order."], "caution": "The crystal's structure or ground state is in some doubt; see the notes after the results.", "structure": {"cell": {"a": 27.616, "b": 3.299, "c": 6.42, "beta": 99.01}, "sites": [["Ta", "2a", 0, 0, 0], ["Ta", "2a", 0.1933, 0, 0.3878], ["Ta", "2a", 0.3977, 0, 0.7957], ["Ta", "2a", 0.7961, 0, 0.5935], ["Mo", "2a", 0.5965, 0, 0.1933], ["S", "2a", 0.048, 0, 0.3491], ["S", "2a", 0.082, 0, 0.9111], ["S", "2a", 0.2448, 0, 0.743], ["S", "2a", 0.2786, 0, 0.3055], ["S", "2a", 0.4475, 0, 0.1471], ["S", "2a", 0.4813, 0, 0.7099], ["S", "2a", 0.6445, 0, 0.5436], ["S", "2a", 0.6786, 0, 0.1038], ["S", "2a", 0.8463, 0, 0.9469], ["S", "2a", 0.8802, 0, 0.5065]], "relaxed_in": "r²SCAN+rVV10", "starting_structure": "a calculated one from the Materials Project"}, "values": {"mean_charges_e": {"Ta": 1.88, "Mo": 1.25, "S": -0.88}, "charges_of_unlike_sites_e": {"S1": -0.76, "S2": -0.76, "S3": -0.93, "S4": -0.93, "S5": -0.93, "S6": -0.93, "S7": -0.84, "S8": -0.84, "S9": -0.93, "S10": -0.93}, "mean_basin_volumes_Å3": {"Ta": 12.4, "Mo": 13.1, "S": 22.6}}, "ground_state": {"method": "r²SCAN+rVV10", "program": "our DFT code", "energy_above_hull_meV_per_atom": 0, "magnetic_order": "ferromagnetic", "kind_of_order_is_decided_in_this_method": false}, "notes_on_the_results": {"notes": ["The remaining notes are on the crystal's structure and ground state.", "The magnetic order is undecided, since the lowest states are too close to rank with confidence."]}, "run_times": {"this_property": ["Our DFT code, r²SCAN+rVV10 single point with Bader charges (15 atoms, 360 k-points, spin-polarised): 2.5 min on 16 vCPUs (AMD EPYC)."]}}